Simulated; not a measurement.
{"formula": "CuSe", "space_group": "P6_3/mmc", "property": "relaxed structure and ground state", "method": {"name": "r²SCAN-L", "program": "VASP 6.6.1", "in_general": "The crystal is relaxed with density functional theory in VASP, a plane-wave PAW code, using r²SCAN-L, a meta-GGA functional that takes the density's Laplacian in place of the orbitals' kinetic energy, with spin. DFT starts from a learned potential's guess (PET-MAD or PET-OMat) where that lies near the starting structure, and from the starting structure too where the guess goes far. A few collinear magnetic orders are tried wherever a moment survives, and the relaxation keeps the starting symmetry unless such an order lowers it. All this is at 0 K, for perfectly ordered crystals, without zero-point energy, spin–orbit coupling, a Hubbard U or long-range dispersion forces. VASP gives the energies, forces and stresses, and our own optimiser moves the atoms and the cell, with the stress corrected for the finite cutoff. With moments it converges badly in VASP at these settings. In our tests on 16 small magnets a tenth of its runs failed, and only four crystals had a result after four or more hours on 16 CPUs. Four elements that it doesn't take here converged in it to energies that seem too low by over 0.1 eV per atom, and a compound could do the same.", "caveats": ["In our tests this functional took one or more elements, which it isn't run on, to energies that seem too low by over 0.1 eV per atom. A compound could do the same."]}, "values": {"volume_Å3_per_atom": 20.24, "density_g_per_cm3": 5.85, "formation_energy_eV_per_atom": -0.156, "band_gap_eV": 0.0, "magnetic_order": "none"}, "structure": {"cell": {"a": 4.011, "c": 17.434}, "sites": [["Cu", "2c", "1/3", "2/3", 0.25], ["Cu", "4f", "1/3", "2/3", 0.6071], ["Se", "2d", "1/3", "2/3", 0.75], ["Se", "4e", 0, 0, 0.0695]], "relaxed_in": "r²SCAN-L", "starting_structure": "a calculated one from the Materials Project", "before_relaxation": {"space_group": "P6_3/mmc", "cell": {"a": 4.021, "c": 17.485}, "sites": [["Cu", "2c", "1/3", "2/3", 0.25], ["Cu", "4f", "1/3", "2/3", 0.6077], ["Se", "2d", "1/3", "2/3", 0.75], ["Se", "4e", 0, 0, 0.0695]]}}, "notes_on_the_results": {"notes": ["Relaxed CuSe: space group P6_3/mmc, 12 atoms in the primitive cell, 20.24 Å³ per atom, 5.85 g/cm³", "Neighbours: Cu1 has 3 Se at 2.32 Å [CuSe₃ trigonal plane]. Cu2 has 4 Se (3 at 2.41 and 1 at 2.49 Å) [CuSe₄ tetrahedron, angles 106 to 113°]. Se1 has 5 Cu (3 at 2.32 and 2 at 2.49 Å). Se2 has 3 Cu at 2.41 Å and 1 Se at 2.42 Å. The shortest Cu–Cu distance is 3.40 Å.", "Formation energy: −0.156 eV per atom, from fcc Cu (space group Fm-3m) and trigonal Se (space group P3_121).", "Magnetism: no moments. No lower state came from starting with parallel spins.", "Band gap (r²SCAN-L): none, so it is a metal. The density of states at the Fermi level, averaged over about 0.1 eV, is 0.32 per eV per atom."]}, "run_times": {"this_calculation": ["VASP, r²SCAN-L single point, 3 runs (12 atoms, light settings): from 2.2 min (128 k-points) to 5.2 min (50 k-points, spin-polarised) on 4 vCPUs, summing to 12 min.", "VASP, r²SCAN-L single point (12 atoms, 300 k-points): 1.9 min on 16 vCPUs (AMD EPYC).", "The learned potential PET-OMat, finite-difference Hessian to precondition DFT's relaxation (12 atoms): 9 s on 4 vCPUs (Intel Xeon).", "VASP, r²SCAN-L relaxation (12 atoms, 128 k-points, 3 steps): 2.8 min on 16 vCPUs (Intel Xeon).", "VASP, r²SCAN-L single point with band energies (12 atoms, 300 k-points, bands at 66 k-points): 3.9 min on 16 vCPUs (AMD EPYC).", "Together these used 3.1 vCPU-hours."]}}